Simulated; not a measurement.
{"formula": "MgZrAuZn", "space_group": "F-43m", "property": "orbital make-up of the electronic states", "method": {"name": "r²SCAN, with Löwdin's projections of the states", "program": "our DFT code", "known_error": "In our tests on 61 crystals, our DFT code and VASP agreed within 0.05 eV on a centre and 1 point on a share nine times in ten, but another choice of orbitals often changes a share by 10 to 60% of itself, and typically moves a centre by 0.1 eV, or by 0.3 for an early metal's d and 0.7 for a metal's p."}, "notes": ["Our DFT code projects the states on free atoms' orbitals, made orthogonal by Löwdin's method, and our own script averages over energy, so counts and shares are approximate.", "A shell's centre is the mean energy of the middle 80% of its filled states, over all its element's atoms, and its marks are the means around their 10% and 90% points. Its count includes its share of the bonds, so a formally empty shell has one too.", "In our tests against measurement (in arXiv:1505.05245 and arXiv:2007.11150), r²SCAN put the d states of Zn and Cd 1.6 to 3.2 eV too high.", "Energies are from the Fermi level, and states are counted down to −12 eV, or −17 for Zr 4d and Zn 3d. A shell may have gaps between its marks, so its centre is a mean and needn't be a level. Weight in a distant band can pull a mark far out, and the centre too.", "Densities of states are of both spins, and are converged to about 5%, except beside narrow peaks and in dips. Those at the Fermi level are averaged over about 0.1 eV, so beside a steep edge they take in its tail.", "The rest of the states lies in shells that aren't named, such as most elements' outer s, or in no orbital, as between the atoms. Most metals' empty p shells aren't projected on, so their neighbours' counts and shares take in part of that weight.", "These states are calculated without spin–orbit coupling, which would split Au 5d."], "values": {"filled_shells": {"Zr 4d": {"electrons_per_atom": 3.7, "centre_eV": -2.54, "lower_mark_eV": -6.1, "upper_mark_eV": -0.7}, "Au 5d": {"electrons_per_atom": 9.6, "centre_eV": -5.6, "lower_mark_eV": -6.2, "upper_mark_eV": -4.6}, "Zn 3d": {"electrons_per_atom": 10.0, "centre_eV": -7.79, "lower_mark_eV": -7.9, "upper_mark_eV": -7.6}}, "states_at_the_fermi_level_per_eV_per_atom": 0.39, "mean_states_per_eV_per_atom_in_ranges_from_the_fermi_level": {"−1.5 to 0 eV": 0.41, "−0.3 to 0 eV": 0.31, "0 to 0.3 eV": 0.45, "0 to 1.5 eV": 0.77}, "shares_at_the_fermi_level_percent": {"Zr 4d": 55, "Au 5d": 7, "Zn 3d": 1, "the rest": 38}, "states_at_the_fermi_level_per_eV_per_atom_of_its_element": {"Zr 4d": 0.85, "Au 5d": 0.11, "Zn 3d": 0.008}}, "structure": {"cell": {"a": 6.616}, "sites": [["Mg", "4a", 0, 0, 0], ["Zr", "4b", 0.5, 0.5, 0.5], ["Au", "4c", 0.25, 0.25, 0.25], ["Zn", "4d", 0.75, 0.75, 0.75]], "relaxed_in": "r²SCAN", "starting_structure": "a calculated one from the Alexandria database"}, "ground_state": {"method": "r²SCAN", "program": "our DFT code", "energy_above_hull_meV_per_atom": 29, "magnetic_order": "none"}, "notes_on_the_results": {"notes": ["Within 1.5 eV of the Fermi level the density of states, per eV and atom and averaged over about 0.1 eV, is highest (1.87) at +1.15 eV. It stays above half of that from +0.88 to +1.33 eV. Within 1.5 eV of the Fermi level it is lowest (0.19) at −0.60 eV."]}, "run_times": {"this_property": ["Our DFT code, r²SCAN single point with density of states (4 atoms, 9×9×9 k-mesh, 17×17×17 k-mesh for the density of states): 15 s on 4 vCPUs (AMD EPYC)."]}}